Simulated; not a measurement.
{"material": "amorphous SiO₂/largely crystalline HfO₂ with an oxide layer of 75% Ti and 25% Nb", "family": "dipole layers between amorphous silica and largely crystalline hafnia", "design": {"dopant": "Ti", "codopant": "Nb", "share": 25}, "added_cations_1e14_per_cm2": {"Nb": 1.81, "Ti": 5.44}, "method": "Learned potentials made this structure. NEP89 quenched the two films, and PET-MAD relaxed them, and then, with every mass set to 25 u, melted the middle of the stack at 5000 K, held it at 3200 K for 4.5 ps, cooled it to 1400 K in 9 ps and then to 100 K, and relaxed it. r²SCAN at 500 eV (PAW, Γ point, dipole correction) then relaxed it for up to 12 steps, towards 0.12 eV/Å. Atoms tagged 0 stayed where the potentials put them, and those tagged 2 moved as one body. The undoped stacks' and crystalline oxides' values were calculated beforehand in the DFT code, with the same PAW files. A threshold shift is the vacuum step of a blank, which is the same stack with a layer of HfO₂, less this stack's.", "check_against_measurements": "This method missed its check: for six elements, differences between mean shifts were 0.32 V off, where 0.25 was allowed and predicting no change gives 0.44. That supports a large change's direction, and not its size. The other quantities are unchecked. No measured shift was compared for Nb. Measured with Ti alone, in other stacks: about +0.25 V for 1 nm of its oxide (Maeng et al., Applied Physics Letters 96, 082905, 2010).", "limits": "There is no silicon channel, gate metal or fixed charge, and the layer was put at the interface by hand. The potentials have no explicit long-range electrostatics. PET-MAD's energies favour large dipoles more than r²SCAN's do, so it probably exaggerates differences between layers. The slab's free faces can set its gap. The melt's height is fixed by an assumed volume for each oxide, which the added thickness mostly repeats.", "note": "This is one small glass. Its step scatters from glass to glass by 0.6 to 1.2 V, depending on the layer, so only the mean of many is a prediction. A state's shares are as the DFT code divides it among the atoms, and another division would give other shares.", "zero_of_the_shifts": "The blank only adds HfO₂ to HfO₂, which should shift nothing, yet its vacuum step lies 0.26 ± 0.05 V from that of the stack with no layer, for an unknown cause. So the zero of these shifts is unsure by about that much, and those from the blank were mostly more negative than the measured ones. This layer's mean shift is negative from the blank and positive from the stack with no layer, so the calculation doesn't show which way it moves a threshold.", "threshold_shift_of_all_cells_V": {"mean": -0.107, "standard_error": 0.066, "cells": 125, "mean_from_the_stack_with_no_layer": 0.155}, "r2SCAN": {"vacuum_step_hafnia_less_silica_eV": -0.513, "slab_gap_eV": 3.45, "highest_filled_state_shares": {"O": 0.95, "Si": 0.0, "Hf": 0.05, "Nb": 0.0, "Ti": 0.0}, "lowest_empty_state_shares": {"O": 0.24, "Si": 0.01, "Hf": 0.04, "Nb": 0.12, "Ti": 0.59}, "threshold_shift_V": -0.754, "largest_force_left_eV_per_angstrom": 0.852, "dopants": {"Nb": {"effective_coordination_number": 5.04, "oxygen_bond_angstrom": 1.96, "share_of_its_oxygens_on_Si": 0.0, "share_of_its_oxygens_on_Hf": 0.67}, "Ti": {"effective_coordination_number": 4.53, "oxygen_bond_angstrom": 1.882, "share_of_its_oxygens_on_Si": 0.59, "share_of_its_oxygens_on_Hf": 0.38}}, "Si_O_Si_bridges": 39, "oxygens_on_one_Si": 18, "O_O_bonds": 0}, "structure_from_the_learned_potentials": {"cell_angstrom": [10.5, 10.5, 29.0], "elements": "O O Si O O O O O O Si Si O Si Si Si O O O Si O O O Si O O O Si Si O O Si O O O Si O Si O O Si O O O O O Si O Si O Si Si O O Si Si Si O O O O O Si O O O O Si Si O O O O Hf O O Hf Hf O O Hf O O O Hf O O O O O O O O O Hf O O O Hf Hf O O Hf O Hf O O Hf O Hf O Hf O O O Hf O Hf Hf O O O O O Hf Hf O Hf Hf Hf Hf O O O O O O Hf O O O O Hf O O O O Nb O O Ti O Nb Ti Ti O O O O Ti O Ti O O O O O O Ti O", "tags": "0111101110000010111110111110000101101110001000100110001101101110110101012112212111112221121122221122211112222121211112222211211211111122112222221111111111111111111111111", "positions_angstrom": [[4.499, 5.243, 8.037], [1.853, 2.426, 9.756], [6.051, 3.166, 11.773], [6.012, 6.757, 12.75], [3.843, 5.158, 13.003], [5.368, 9.921, 7.867], [5.334, 4.002, 10.507], [3.792, 9.325, 12.116], [9.985, 3.243, 9.664], [0.792, 3.009, 8.688], [7.914, 2.068, 6.413], [8.447, 5.785, 8.547], [2.76, 0.124, 5.673], [0.438, 2.083, 5.903], [8.525, 7.104, 9.432], [2.792, 8.955, 5.26], [1.523, 6.12, 12.248], [10.045, 7.565, 9.756], [10.493, 6.227, 12.776], [7.791, 6.744, 10.824], [7.726, 8.454, 8.884], [0.823, 3.657, 5.518], [3.378, 1.334, 16.751], [6.627, 0.452, 9.791], [6.12, 9.897, 13.636], [2.029, 3.518, 12.121], [9.804, 1.446, 13.407], [3.788, 9.513, 8.06], [1.086, 4.467, 7.969], [6.609, 2.054, 5.408], [2.963, 7.455, 6.09], [5.291, 6.646, 10.124], [4.731, 3.863, 5.783], [7.575, 3.036, 11.144], [4.578, 5.232, 9.709], [4.02, 1.155, 5.254], [2.659, 5.025, 11.94], [1.171, 9.247, 11.01], [1.861, 1.08, 16.511], [8.201, 5.135, 7.09], [9.337, 1.757, 5.66], [6.716, 5.608, 6.521], [7.69, 8.153, 15.079], [8.079, 3.522, 7.117], [2.84, 0.066, 7.292], [6.01, 0.874, 8.283], [6.198, 3.908, 13.224], [5.057, 2.26, 5.941], [9.622, 5.495, 6.319], [1.646, 2.172, 11.35], [7.508, 9.575, 10.057], [3.342, 8.028, 7.567], [1.396, 0.926, 5.213], [5.08, 5.308, 6.508], [2.672, 9.847, 11.074], [6.302, 7.18, 11.277], [7.493, 1.018, 7.604], [2.507, 0.87, 11.631], [3.692, 5.312, 18.17], [1.676, 6.366, 6.107], [3.095, 5.232, 10.372], [5.913, 1.371, 15.734], [8.973, 9.707, 10.77], [4.261, 6.503, 5.71], [3.393, 9.72, 9.623], [9.997, 7.739, 12.383], [0.707, 5.04, 6.457], [10.197, 8.596, 11.026], [0.707, 1.94, 7.485], [0.325, 1.343, 14.614], [5.08, 1.998, 7.554], [9.016, 2.904, 13.441], [9.075, 4.798, 22.248], [7.326, 3.279, 18.597], [6.193, 2.858, 16.425], [3.824, 2.211, 23.354], [7.324, 2.212, 23.356], [2.126, 2.45, 19.808], [5.573, 6.16, 23.729], [3.695, 1.177, 19.725], [2.095, 10.423, 20.178], [1.901, 6.89, 16.126], [9.132, 7.642, 19.554], [7.232, 6.547, 19.614], [0.32, 8.934, 21.972], [9.076, 3.355, 23.778], [3.823, 8.933, 21.969], [4.57, 7.269, 14.849], [7.08, 5.452, 15.017], [3.827, 6.212, 21.77], [5.616, 7.792, 19.81], [7.407, 0.074, 18.517], [7.318, 8.932, 21.971], [9.068, 10.046, 22.255], [7.321, 6.213, 21.77], [9.069, 0.912, 23.728], [9.03, 2.454, 16.446], [9.014, 9.312, 18.296], [5.571, 10.05, 22.258], [7.328, 3.683, 21.962], [2.072, 3.353, 23.772], [0.404, 1.114, 19.686], [3.631, 2.73, 17.64], [7.824, 3.494, 15.087], [8.974, 5.098, 20.015], [0.324, 6.214, 21.769], [5.576, 4.8, 22.247], [5.572, 0.915, 23.735], [0.32, 7.457, 23.358], [9.316, 10.193, 20.16], [3.822, 7.458, 23.358], [5.422, 10.394, 20.078], [9.068, 8.601, 23.783], [5.596, 5.17, 20.029], [9.232, 3.778, 18.313], [2.04, 7.595, 19.583], [5.47, 3.986, 18.104], [0.322, 2.21, 23.352], [2.071, 6.158, 23.725], [3.826, 3.682, 21.96], [2.072, 0.911, 23.725], [0.32, 0.963, 21.769], [2.045, 5.081, 20.141], [7.224, 1.592, 19.773], [7.318, 7.457, 23.359], [8.897, 0.114, 13.406], [0.373, 6.57, 19.759], [2.071, 10.045, 22.253], [5.645, 9.376, 18.262], [3.816, 6.694, 19.677], [4.606, 4.986, 15.83], [9.155, 2.279, 19.848], [4.28, 7.838, 17.718], [9.055, 10.249, 16.175], [3.829, 0.963, 21.771], [2.071, 8.601, 23.781], [2.011, 3.935, 18.364], [0.124, 10.495, 18.01], [7.319, 0.963, 21.772], [0.324, 3.683, 21.958], [5.569, 8.604, 23.787], [2.075, 4.797, 22.247], [9.072, 6.16, 23.727], [5.574, 3.357, 23.773], [8.989, 4.894, 16.424], [7.267, 8.1, 17.786], [7.918, 6.753, 16.335], [6.402, 8.88, 11.116], [9.604, 7.332, 16.885], [5.364, 10.315, 12.215], [1.497, 4.3, 16.292], [3.732, 6.623, 16.32], [10.451, 1.202, 16.441], [7.791, 9.998, 14.84], [6.827, 5.676, 17.791], [0.353, 5.284, 18.212], [7.082, 1.532, 14.633], [10.362, 5.928, 14.34], [0.442, 5.682, 16.112], [0.395, 2.589, 18.08], [5.308, 5.591, 14.038], [4.029, 0.246, 17.857], [4.313, 1.371, 15.432], [6.239, 10.379, 16.32], [0.072, 1.828, 11.895], [5.406, 1.673, 11.942], [9.665, 5.09, 11.913], [9.28, 3.432, 11.379], [5.316, 2.477, 19.598]]}, "structure_after_r2SCAN": {"cell_angstrom": [10.5, 10.5, 29.0], "elements": "O O Si O O O O O O Si Si O Si Si Si O O O Si O O O Si O O O Si Si O O Si O O O Si O Si O O Si O O O O O Si O Si O Si Si O O Si Si Si O O O O O Si O O O O Si Si O O O O Hf O O Hf Hf O O Hf O O O Hf O O O O O O O O O Hf O O O Hf Hf O O Hf O Hf O O Hf O Hf O Hf O O O Hf O Hf Hf O O O O O Hf Hf O Hf Hf Hf Hf O O O O O O Hf O O O O Hf O O O O Nb O O Ti O Nb Ti Ti O O O O Ti O Ti O O O O O O Ti O", "tags": "0111101110000010111110111110000101101110001000100110001101101110110101012112212111112221121122221122211112222121211112222211211211111122112222221111111111111111111111111", "positions_angstrom": [[4.499, 5.243, 8.037], [1.894, 2.452, 9.71], [6.098, 3.28, 11.695], [5.912, 6.892, 12.676], [3.872, 5.056, 12.927], [5.368, 9.921, 7.867], [5.391, 4.136, 10.461], [3.773, 9.361, 12.075], [9.965, 3.261, 9.58], [0.792, 3.009, 8.688], [7.914, 2.068, 6.413], [8.447, 5.785, 8.547], [2.76, 0.124, 5.673], [0.438, 2.083, 5.903], [8.492, 7.136, 9.389], [2.792, 8.955, 5.26], [1.582, 6.198, 12.216], [10.02, 7.617, 9.657], [10.526, 6.343, 12.638], [7.75, 6.807, 10.786], [7.688, 8.482, 8.828], [0.823, 3.657, 5.518], [3.376, 1.797, 16.501], [6.597, 0.499, 9.79], [6.038, 10.084, 13.486], [1.923, 3.578, 12.06], [9.793, 1.489, 13.173], [3.788, 9.513, 8.06], [1.086, 4.467, 7.969], [6.609, 2.054, 5.408], [2.963, 7.455, 6.09], [5.239, 6.758, 10.056], [4.731, 3.863, 5.783], [7.597, 3.104, 11.017], [4.568, 5.312, 9.688], [4.02, 1.155, 5.254], [2.656, 5.04, 11.903], [1.162, 9.354, 10.852], [1.847, 1.658, 16.254], [8.201, 5.135, 7.09], [9.337, 1.757, 5.66], [6.716, 5.608, 6.521], [7.576, 8.402, 14.87], [8.079, 3.522, 7.117], [2.84, 0.066, 7.292], [6.01, 0.874, 8.283], [6.332, 4.044, 13.124], [5.057, 2.26, 5.941], [9.622, 5.495, 6.319], [1.644, 2.205, 11.292], [7.493, 9.615, 9.998], [3.342, 8.028, 7.567], [1.396, 0.926, 5.213], [5.08, 5.308, 6.508], [2.667, 9.902, 11.041], [6.258, 7.275, 11.212], [7.493, 1.018, 7.604], [2.532, 0.926, 11.612], [3.752, 5.732, 18.024], [1.676, 6.366, 6.107], [3.088, 5.251, 10.338], [5.905, 1.672, 15.477], [8.976, 9.782, 10.644], [4.261, 6.503, 5.71], [3.438, 9.781, 9.614], [10.044, 7.856, 12.256], [0.707, 5.04, 6.457], [10.201, 8.687, 10.886], [0.707, 1.94, 7.485], [0.387, 1.242, 14.287], [5.08, 1.998, 7.554], [9.109, 2.998, 13.235], [9.064, 5.382, 21.998], [7.368, 3.717, 18.277], [6.261, 3.128, 16.18], [3.813, 2.796, 23.103], [7.313, 2.796, 23.105], [2.162, 2.965, 19.599], [5.562, 6.745, 23.478], [3.721, 1.671, 19.462], [2.072, 10.962, 19.918], [1.742, 7.643, 15.888], [9.18, 8.192, 19.303], [7.216, 7.08, 19.382], [0.309, 9.519, 21.722], [9.065, 3.94, 23.527], [3.812, 9.518, 21.719], [4.3, 7.283, 14.608], [7.102, 5.705, 14.812], [3.816, 6.796, 21.52], [5.579, 8.308, 19.554], [7.324, 0.567, 18.202], [7.307, 9.517, 21.72], [9.057, 10.631, 22.005], [7.31, 6.798, 21.52], [9.058, 1.496, 23.478], [9.21, 2.703, 15.976], [8.943, 9.83, 18.067], [5.56, 10.635, 22.008], [7.317, 4.268, 21.712], [2.062, 3.938, 23.521], [0.408, 1.671, 19.428], [3.633, 3.171, 17.402], [7.871, 3.744, 14.83], [8.972, 5.665, 19.782], [0.313, 6.799, 21.518], [5.565, 5.384, 21.996], [5.561, 1.5, 23.484], [0.309, 8.041, 23.108], [9.203, 10.805, 19.897], [3.811, 8.042, 23.108], [5.401, 10.886, 19.821], [9.056, 9.186, 23.532], [5.636, 5.708, 19.812], [9.248, 4.345, 18.19], [2.074, 8.119, 19.281], [5.504, 4.417, 17.786], [0.311, 2.795, 23.102], [2.06, 6.743, 23.474], [3.815, 4.267, 21.71], [2.061, 1.496, 23.475], [0.308, 1.548, 21.518], [2.025, 5.627, 19.905], [7.256, 2.063, 19.499], [7.307, 8.042, 23.109], [8.782, 0.243, 13.159], [0.407, 7.131, 19.507], [2.06, 10.63, 22.003], [5.592, 9.794, 17.985], [3.832, 7.186, 19.44], [4.719, 5.266, 15.783], [9.161, 2.838, 19.652], [4.249, 8.171, 17.37], [9.001, 10.503, 15.95], [3.818, 1.548, 21.521], [2.06, 9.185, 23.531], [2.039, 4.436, 18.188], [0.094, 10.978, 17.786], [7.308, 1.548, 21.521], [0.313, 4.268, 21.708], [5.558, 9.189, 23.537], [2.064, 5.382, 21.996], [9.061, 6.745, 23.476], [5.563, 3.942, 23.523], [8.979, 5.196, 16.257], [7.266, 8.527, 17.59], [7.877, 7.018, 16.106], [6.392, 8.953, 11.058], [9.573, 7.662, 16.592], [5.296, 10.455, 12.057], [1.94, 5.19, 16.157], [3.488, 6.855, 16.158], [10.478, 1.433, 16.098], [7.72, 10.236, 14.645], [6.842, 6.118, 17.585], [0.39, 5.816, 17.962], [7.097, 1.752, 14.398], [10.345, 6.12, 14.211], [0.481, 6.322, 15.954], [0.403, 3.193, 17.886], [5.241, 5.727, 13.977], [3.99, 0.684, 17.592], [4.308, 1.766, 15.176], [6.155, 10.66, 16.055], [0.053, 1.825, 11.683], [5.377, 1.829, 11.837], [9.702, 5.217, 11.777], [9.292, 3.532, 11.278], [5.345, 2.96, 19.322]]}, "run_times": ["melt and quench of 2 cells with the learned potential PET-MAD, 64 runs (169 atoms): 2,472 to 5,498 s each on 4 vCPUs (AMD EPYC, Intel Xeon).", "r²SCAN relaxation, 127 runs (169 atoms): 113 to 826 s each on 16 vCPUs (AMD EPYC, Intel Xeon).", "HSE06 single point, 4 runs (169 atoms): 507 to 950 s each on 16 vCPUs (AMD EPYC, Intel Xeon)."]}